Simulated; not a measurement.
{"material": "AlN with Zn on 12.5% of the cation sites and Hf on 12.5% of the cation sites, stress-free", "series": ["AlN with 6 X on cation sites and 6 Hf on cation sites, in a cell of 48 formula units, stress-free: the element X changes", "AlN with 6 Zn on cation sites and 6 X on cation sites, in a cell of 48 formula units, stress-free: the element X changes", "AlN with n Zn on cation sites and n Hf on cation sites, in a cell of 48 formula units, stress-free: the number n changes"], "method": "Plane-wave PAW DFT in our DFT code, with static nuclei, in a neutral periodic cell of 48 formula units, Al36Zn6Hf6N48. Structures were searched with the learned potential PET-MAD, which also proposed the steps, and relaxed on r²SCAN+rVV10's forces at the k-point (¼, ¼, ¼). Values in r²SCAN, PBEsol and LDA are each relaxed again in that functional, on its own lattice, and HSE06's are single points on the r²SCAN+rVV10 structures. Energies, gaps and charges are taken on four k-points that include Γ, after a search for lower electronic states, which also tries spin in the main method, and in the others if the gap is narrow. A gap is between the last filled and the first empty level there, a defect's included. The smooth cutoff is centred at 570 eV, or 510 eV in HSE06. The cell's size and c/a are free, and it keeps its hexagonal shape. The cations are in one fixed quasi-random arrangement. Coordinations are Hoppe's effective ones, with their weighted bond lengths. The dopants' and vacancies' sites aren't searched again in the reversed state, so it can differ in energy. Uniform reversal is a climbing elastic band on which the columns of atoms along c are held in step. The atoms are otherwise free. A barrier is its top over the starting state. That top wasn't tested for a second unstable direction, so a lower way may lie beside it. The polarisation is half the charge that a reversal moves along c, by Berry phases. Those phases, and the images' and the reversed state's energies, are at (¼, ¼, ¼). The steepest slope is the field along c at which the band's own path would run downhill throughout. Nothing is relaxed in a field, so it only estimates the intrinsic coercive field. Real films switch by nuclei and moving walls, at lower fields. The free path holds no atoms, and its barrier depends on the cell's size. It was searched with PET-MAD, on which its way between the saddles rests. The other methods have only the saddle that is highest in the main one.", "known_errors": ["The checks against measurements give mean differences, for r²SCAN+rVV10 unless another method is named. Our marks were set beforehand. A value's is in brackets, and changes between compositions or stresses have to be within 50% of their size, with 80% going the right way.", "The polarisation, against the remanent one of AlScN, AlBN, AlYN, AlGdN, GaScN and ZnMgO films: 7% off on 15 values (mark 10%); the changes are 37% off; 6 of 6 go the right way. This met our marks.", "The steepest slope of a uniform reversal's energy against its polarisation, in stress-free cells, against alloy films' coercive fields: 4.0 times as large on 9 values (mark 50%). This missed our marks. In clamped AlScN it's 6 times. Films switch by nuclei and moving walls.", "That slope's relative changes, against those of coercive fields: the changes are 39% off; 12 of 14 go the right way. This met our marks.", "Barriers have no measured values. Other dopants weren't checked, nor the effects of vacancies.", "VASP's r²SCAN+rVV10 differs by 1% on 6 barriers (of 228 meV per formula unit on average).", "In undoped crystals, on 24 barriers (of 409 meV per formula unit on average), the differences from the RPA are 3% for r²SCAN+rVV10, 4% for r²SCAN, 8% for PBEsol, 4% for LDA and 2% for HSE06.", "The free path is searched twice, the second time harder, and the lower sound one is kept. ", "Our DFT code warns that the Berry phases' mesh is coarse, but 2×2×4 k-points changed 7 polarisations by 0.2% at most.", "Another quasi-random arrangement of the dopants changed 12 uniform barriers by 4% on average, and 19 meV per formula unit at most."], "starting_state": {"r²SCAN+rVV10": {"a_A": 3.192, "c_A": 5.017, "c_over_a": 1.572, "mean_u": 0.3876, "least_and_most_buckling_of_a_column_A": [0.31, 0.66], "volume_per_cation_site_A3": 22.14, "by_element": {"Al": {"coordination": 3.9, "bond_A": 1.896, "bader_charge_e": 2.5}, "Hf": {"coordination": 4.0, "bond_A": 2.041, "bader_charge_e": 2.33}, "Zn": {"coordination": 3.9, "bond_A": 2.031, "bader_charge_e": 1.09}, "N": {"coordination": 3.8, "bond_A": 1.922, "bader_charge_e": -2.3}}}, "gap_eV": {"r²SCAN+rVV10": 2.28, "HSE06": 3.1}}, "uniform_reversal": {"by the layered hexagonal structure": {"motion": "Each buckled layer flattens, and buckles the other way.", "barrier_meV_per_formula_unit": {"r²SCAN+rVV10": 165.9, "r²SCAN": 175.6, "PBEsol": 135.7, "LDA": 134.4, "HSE06": 163.5}, "polarisation_uC_per_cm2": {"r²SCAN+rVV10": 121.7, "r²SCAN": 121.7, "PBEsol": 120.7, "LDA": 122.3}, "steepest_slope_as_a_field_there_and_back_MV_per_cm": {"r²SCAN+rVV10": [21.1, 21.6], "r²SCAN": [22.1, 22.6], "PBEsol": [17.8, 18.3], "LDA": [18.1, 18.7]}, "reversed_state's_energy_meV_per_formula_unit": {"r²SCAN+rVV10": -8.0, "r²SCAN": -7.7, "PBEsol": -7.6, "LDA": -8.0}, "r²SCAN+rVV10": {"anions'_mean_travel_against_the_cations_A": 1.129, "effective_charge_of_an_anion_over_that_travel_e": -2.98, "images": {"charge_switched_uC_per_cm2": [0.0, 8.4, 19.5, 34.5, 55.5, 82.3, 107.7, 150.7, 183.2, 207.0, 223.7, 235.1, 243.3], "energy_meV_per_formula_unit": [0.0, 10.9, 40.8, 83.6, 129.4, 159.5, 165.9, 160.2, 131.7, 83.5, 35.9, 3.6, -8.0], "largest_force_left_eV_per_A": 0.07}}, "top": {"r²SCAN+rVV10": {"a_A": 3.357, "c_A": 4.312, "c_over_a": 1.284, "mean_u": 0.4879, "least_and_most_buckling_of_a_column_A": [0.02, 0.07], "volume_per_cation_site_A3": 21.04, "by_element": {"Al": {"coordination": 4.3, "bond_A": 1.946, "bader_charge_e": 2.52}, "Hf": {"coordination": 4.7, "bond_A": 2.078, "bader_charge_e": 2.35}, "Zn": {"coordination": 4.6, "bond_A": 2.08, "bader_charge_e": 1.14}, "N": {"coordination": 4.3, "bond_A": 1.973, "bader_charge_e": -2.33}}}, "gap_eV": {"r²SCAN+rVV10": 1.61, "HSE06": 2.47}}}}, "lowest_free_path_found": {"search": "PET-MAD relaxed 10 paths, towards 1 reversed state. The one that was kept, by its r²SCAN+rVV10 top, began as the route by the layered hexagonal structure, taken by single columns. It has 17 high summits in PET-MAD, of which r²SCAN+rVV10 refined 2.", "barrier_meV_per_formula_unit": {"r²SCAN+rVV10": 70.7, "r²SCAN": 68.8, "PBEsol": 67.9, "LDA": 70.3, "HSE06": 66.8}, "r²SCAN+rVV10": {"barrier_eV_per_cell": 3.39, "barrier_over_the_lowest_uniform_one": 0.43, "columns_at_the_top": {"under a fifth of the way": 7, "on their way": 2, "over four fifths of the way": 15}}, "top": {"r²SCAN+rVV10": {"a_A": 3.213, "c_A": 4.997, "c_over_a": 1.555, "mean_u": 0.5377, "least_and_most_buckling_of_a_column_A": [-0.62, 0.66], "volume_per_cation_site_A3": 22.33, "by_element": {"Al": {"coordination": 3.9, "bond_A": 1.89, "bader_charge_e": 2.5}, "Hf": {"coordination": 4.1, "bond_A": 2.062, "bader_charge_e": 2.36}, "Zn": {"coordination": 3.8, "bond_A": 2.026, "bader_charge_e": 1.09}, "N": {"coordination": 3.8, "bond_A": 1.917, "bader_charge_e": -2.31}}}, "gap_eV": {"r²SCAN+rVV10": 2.08, "HSE06": 2.94}}}, "changes": {"from": "AlN, stress-free", "the barrier to uniform reversal by the layered hexagonal structure, in meV per formula unit": {"r²SCAN+rVV10": -60.3, "r²SCAN": -59.2, "PBEsol": -58.8, "LDA": -59.7, "HSE06": -60.1, "methods_agree_on_the_sign": "yes"}, "the barrier on the lowest free path found, in meV per formula unit": {"r²SCAN+rVV10": -24.3, "r²SCAN": -22.6, "PBEsol": -24.6, "LDA": -25.7, "HSE06": -25.2, "methods_agree_on_the_sign": "yes"}, "the polarisation that reverses by the layered hexagonal structure, in μC/cm²": {"r²SCAN+rVV10": -13.3, "r²SCAN": -13.0, "PBEsol": -13.1, "LDA": -13.7, "methods_agree_on_the_sign": "yes"}}, "r²SCAN+rVV10_structure_at_the_top_by_the_layered_hexagonal_structure": {"cell_A": [[10.071, 0.0, 0.0], [0.0, 11.629, 0.0], [0.0, 0.0, 8.624]], "fractional_positions": {"Al": "0.9972 0.0040 0.9733; 0.1584 0.2482 0.9739; 0.0000 0.1638 0.2273; 0.1633 0.4122 0.2163; 0.9944 0.0005 0.4756; 0.1620 0.2492 0.4782; 0.9992 0.1657 0.7226; 0.1588 0.4113 0.7372; 0.9990 0.5014 0.9664; 0.0005 0.6697 0.2337; 0.1660 0.9265 0.2407; 0.9984 0.4997 0.4844; 0.1605 0.7552 0.4837; 0.9942 0.6650 0.7154; 0.1647 0.9259 0.7074; 0.3278 0.1678 0.2286; 0.5020 0.4087 0.2243; 0.5036 0.2456 0.4794; 0.3332 0.4960 0.9698; 0.5045 0.7540 0.9534; 0.4983 0.9261 0.2231; 0.5035 0.7572 0.4974; 0.5014 0.9232 0.7283; 0.8357 0.2435 0.9638; 0.6690 0.1594 0.2302; 0.6692 0.9954 0.4726; 0.8334 0.2444 0.4851; 0.6715 0.1589 0.7185; 0.8362 0.4130 0.7272; 0.6670 0.5018 0.9557; 0.8358 0.7535 0.9642; 0.8368 0.9218 0.2218; 0.6701 0.4986 0.4949; 0.8363 0.7557 0.4847; 0.6724 0.6693 0.7257; 0.8336 0.9209 0.7276", "Hf": "0.1615 0.7570 0.9577; 0.4997 0.2468 0.9639; 0.3340 0.6684 0.2227; 0.3336 0.4921 0.4912; 0.8355 0.4114 0.2219; 0.6700 0.6712 0.2243", "Zn": "0.3315 0.0017 0.9735; 0.3397 0.0068 0.4769; 0.3262 0.1608 0.7221; 0.5053 0.4114 0.7274; 0.3344 0.6681 0.7248; 0.6698 0.9938 0.9774", "N": "0.9999 0.0034 0.2200; 0.1547 0.2524 0.2176; 0.9974 0.1658 0.4703; 0.1530 0.4140 0.4669; 0.9967 0.0038 0.7160; 0.1532 0.2540 0.7211; 0.9966 0.1665 0.9667; 0.1616 0.4186 0.9728; 0.0075 0.5076 0.2169; 0.1580 0.7567 0.2222; 0.9977 0.6638 0.4719; 0.1505 0.9133 0.4700; 0.9983 0.4999 0.7211; 0.1535 0.7539 0.7122; 0.9887 0.6617 0.9646; 0.1538 0.9245 0.9648; 0.3305 0.0021 0.2259; 0.5082 0.2461 0.2210; 0.3311 0.1890 0.4519; 0.5153 0.4134 0.4574; 0.3325 0.9902 0.7140; 0.5100 0.2414 0.7124; 0.3198 0.1757 0.9873; 0.5025 0.4261 0.9811; 0.3322 0.4884 0.2153; 0.5018 0.7613 0.2164; 0.3336 0.6728 0.4695; 0.5114 0.9112 0.4674; 0.3232 0.4908 0.7288; 0.5123 0.7525 0.7215; 0.3424 0.6630 0.9745; 0.5005 0.9102 0.9695; 0.6701 0.9985 0.2337; 0.8339 0.2388 0.2184; 0.6713 0.1653 0.4692; 0.8344 0.4155 0.4748; 0.6707 0.9983 0.7044; 0.8341 0.2498 0.7176; 0.6788 0.1650 0.9658; 0.8347 0.4140 0.9641; 0.6606 0.4964 0.2145; 0.8452 0.7561 0.2194; 0.6696 0.6649 0.4753; 0.8364 0.9147 0.4679; 0.6794 0.5050 0.7233; 0.8347 0.7518 0.7168; 0.6713 0.6677 0.9640; 0.8452 0.9114 0.9680"}}, "run_times": ["one route's r²SCAN+rVV10 relaxations and elastic bands in our DFT code, with starts and steps from PET-MAD (96 atoms): 755 s on 8 vCPUs (AMD EPYC).", "a search for paths with PET-MAD, and its r²SCAN+rVV10 saddles in our DFT code, 2 runs (96 atoms): 2,854 to 5,176 s each on 16 vCPUs (AMD EPYC, Intel Xeon).", "r²SCAN+rVV10 single points in our DFT code, with a search for lower electronic states and Bader charges (96 atoms): 380 s on 16 vCPUs (AMD EPYC).", "the phases, bands and saddle relaxed again in r²SCAN, in our DFT code, with steps from PET-MAD (96 atoms): 590 s on 8 vCPUs (AMD EPYC).", "r²SCAN single points in our DFT code, with a search for lower electronic states (96 atoms): 175 s on 16 vCPUs (AMD EPYC).", "the phases, bands and saddle relaxed again in PBEsol, in our DFT code, with steps from PET-MAD (96 atoms): 459 s on 8 vCPUs (AMD EPYC).", "PBEsol single points in our DFT code, with a search for lower electronic states (96 atoms): 73 s on 16 vCPUs (AMD EPYC).", "the phases, bands and saddle relaxed again in LDA, in our DFT code, with steps from PET-MAD (96 atoms): 435 s on 8 vCPUs (AMD EPYC).", "LDA single points in our DFT code, with a search for lower electronic states (96 atoms): 134 s on 16 vCPUs (Intel Xeon).", "HSE06 single points in our DFT code, with a search for lower electronic states (96 atoms): 48 s on one H200.", "r²SCAN+rVV10 single points in our DFT code, with a search for lower electronic states and Berry phases (96 atoms): 279 s on 16 vCPUs (AMD EPYC).", "r²SCAN single points in our DFT code, with a search for lower electronic states and Berry phases (96 atoms): 232 s on 16 vCPUs (AMD EPYC).", "PBEsol single points in our DFT code, with a search for lower electronic states and Berry phases (96 atoms): 91 s on 16 vCPUs (AMD EPYC).", "LDA single points in our DFT code, with a search for lower electronic states and Berry phases (96 atoms): 88 s on 16 vCPUs (AMD EPYC)."]}